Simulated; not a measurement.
{"formula": "Ca2Ni4SnSi", "space_group": "P-3m1", "property": "orbital make-up of the electronic states", "method": {"name": "r²SCAN, with Löwdin's projections of the states", "program": "our DFT code", "known_error": "In our tests on 61 crystals, our DFT code and VASP agreed within 0.05 eV on a centre and 1 point on a share nine times in ten, but another choice of orbitals often changes a share by 10 to 60% of itself, and typically moves a centre by 0.1 eV, or by 0.3 for an early metal's d and 0.7 for a metal's p."}, "notes": ["Our DFT code projects the states on free atoms' orbitals, made orthogonal by Löwdin's method, and our own script averages over energy, so counts and shares are approximate.", "A shell's centre is the mean energy of the middle 80% of its filled states, over all its element's atoms, and its marks are the means around their 10% and 90% points. Its count includes its share of the bonds, so a formally empty shell has one too.", "Energies are from the Fermi level, and states are counted down to −12 eV, or −17 for Sn 5s, Sn 5p and Si 3p. A shell may have gaps between its marks, so its centre is a mean and needn't be a level. Weight in a distant band can pull a mark far out, and the centre too.", "Densities of states are of both spins, and are converged to about 5%, except beside narrow peaks and in dips. Those at the Fermi level are averaged over about 0.1 eV, so beside a steep edge they take in its tail.", "The rest of the states lies in shells that aren't named, such as most elements' outer s, or in no orbital, as between the atoms. Most metals' empty p shells aren't projected on, so their neighbours' counts and shares take in part of that weight.", "The empty d shell of Ca is projected on for the shares, and not for the counts.", "The d shell of Ca is wide enough to take in part of the neighbours' states, so its weight at the Fermi level can be too high.", "These states are calculated without spin–orbit coupling, which would split Sn 5p."], "values": {"filled_shells": {"Ni 3d": {"electrons_per_atom": 9.0, "centre_eV": -1.8, "lower_mark_eV": -3.2, "upper_mark_eV": -0.8}, "Sn 5s": {"electrons_per_atom": 1.5, "centre_eV": -8.42, "lower_mark_eV": -9.7, "upper_mark_eV": -4.1}, "Sn 5p": {"electrons_per_atom": 3.5, "centre_eV": -3.37, "lower_mark_eV": -5.4, "upper_mark_eV": -0.7}, "Si 3p": {"electrons_per_atom": 3.5, "centre_eV": -3.32, "lower_mark_eV": -5.3, "upper_mark_eV": -0.7}}, "states_at_the_fermi_level_per_eV_per_atom": 0.53, "mean_states_per_eV_per_atom_in_ranges_from_the_fermi_level": {"−1.5 to 0 eV": 1.36, "−0.3 to 0 eV": 0.58, "0 to 0.3 eV": 0.52, "0 to 1.5 eV": 0.49}, "shares_at_the_fermi_level_percent": {"Ni 3d": 51, "Ca 3d": 11, "Sn 5p": 11, "Si 3p": 10, "Sn 5s": 1, "the rest": 18}, "states_at_the_fermi_level_per_eV_per_atom_of_its_element": {"Ca 3d": 0.23, "Ni 3d": 0.54, "Sn 5s": 0.025, "Sn 5p": 0.45, "Si 3p": 0.41}}, "structure": {"cell": {"a": 4.15, "c": 9.805}, "sites": [["Ca", "2d", "1/3", "2/3", 0.2547], ["Ni", "2d", "1/3", "2/3", 0.5332], ["Ni", "2d", "1/3", "2/3", 0.9575], ["Sn", "1a", 0, 0, 0], ["Si", "1b", 0, 0, 0.5]], "relaxed_in": "r²SCAN", "starting_structure": "a calculated one from the Open Quantum Materials Database"}, "ground_state": {"method": "r²SCAN", "program": "our DFT code", "energy_above_hull_meV_per_atom": 124, "magnetic_order": "none"}, "notes_on_the_results": {"notes": ["Within 1.5 eV of the Fermi level the density of states, per eV and atom and averaged over about 0.1 eV, is highest (3.59) at −1.05 eV. It stays above half of that from −1.33 to −0.88 eV. Within 1.5 eV of the Fermi level it is lowest (0.41) at +0.55 eV."]}, "run_times": {"this_property": ["Our DFT code, r²SCAN single point with density of states, 2 runs (8 atoms, 400 k-points, 2,268-point k-mesh for the density of states): 20 to 24 s each on 16 vCPUs (Intel Xeon).", "Of these, the runs added for the analysis of the shells (methods run: r²SCAN) used 6.4 vCPU-minutes.", "Of these, the runs added for the analysis of the Fermi level (methods run: r²SCAN) used 5.3 vCPU-minutes.", "A calculation may also rest on runs that weren't added for it."]}}